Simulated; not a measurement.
{"formula": "Rb2FeI4", "space_group": "P2_1", "property": "refractive index and optical absorption", "method": {"name": "r²SCAN+U+rVV10 by independent particles, moved to HSE06's gap, without excitons, local fields, phonons or spin–orbit coupling", "program": "dft", "known_error": "We have no test on magnets, and in our tests on 54 other crystals with direct gaps over 1.2 eV, it missed the refractive index measured below the gap by 3% on average."}, "notes": ["In a magnet one shift for all transitions is crude, and those within an ion's own shell, which colour many such crystals, are missing. If p, d or f levels of I form a band edge, spin–orbit coupling mixes them, which can brighten a weak or forbidden transition, though not one that parity forbids, and can shrink the spread between polarisations.", "Spin–orbit coupling, which is left out, narrows the band gap by an estimated 0.12 eV, and may move the onsets by as much.", "The onsets share the error of HSE06's gap. In our tests on 44 magnetic insulators of 3d metals, HSE06 missed the measured gap, mostly an edge of absorption, by 0.7 eV on average, and was usually too wide.", "Coordinates of k are in the reciprocal axes of the conventional cell.", "The remaining notes are on the crystal's structure and ground state.", "In our tests on five chlorides and bromides, the gap in r²SCAN with a U was up to 1.5 eV too narrow.", "With spin–orbit coupling a gap in r²SCAN+U+rVV10 is usually too narrow, so it needn't be nearer the real one than the gap without.", "r²SCAN+U+rVV10 can choose the wrong magnetic order, or give one to a crystal that really has none."], "values": {"refractive_index_at_long_wavelengths": 1.84, "electronic_permittivity": 3.38, "refractive_index_at_589_nm": 1.89, "refractive_index_at_589_nm_by_polarisation": {"along b": 1.88, "at 30° from a": 1.89, "at 10° from c": 1.9}, "birefringence_at_long_wavelengths": 0.017, "birefringence_at_589_nm": 0.018, "abbe_number": 20, "onset_of_direct_absorption_at_1_per_μm_eV": 3.37, "onset_above_band_gap_eV": 0.07, "onset_of_direct_absorption_at_10_per_μm_eV": 4.03, "direct_absorption_at_589_nm_per_μm": 0, "efficiency_of_an_ideal_solar_cell_0.5_μm_thick_by_direct_absorption_percent": 1.6}, "structure": {"cell": {"a": 7.684, "b": 8.155, "c": 10.189, "beta": 109.64}, "sites": [["Rb", "2a", 0.202, 0, 0.0432], ["Rb", "2a", 0.2796, -0.0058, 0.5785], ["Fe", "2a", 0.2106, 0.5207, 0.7917], ["I", "2a", 0.0008, 0.7548, 0.2684], ["I", "2a", 0.0329, 0.2656, 0.2756], ["I", "2a", 0.3826, 0.5432, 0.0655], ["I", "2a", 0.4169, 0.5263, 0.63]], "relaxed_in": "r²SCAN+U+rVV10 (U = 2.5 eV on Fe)", "starting_structure": "a calculated one from the Materials Project"}, "ground_state": {"method": "r²SCAN+U+rVV10", "program": "dft", "energy_above_hull_meV_per_atom": 0, "magnetic_order": "antiferromagnetic"}, "notes_on_the_results": {"notes": ["Every transition is moved up by 0.66 eV, which makes the least direct gap 3.32 eV, as in HSE06. The band gap in HSE06 is 3.30 eV, and without phonons nothing is absorbed between the two.", "The transition across r²SCAN+U+rVV10's least direct gap, at the zone-boundary point k = (0.5, 0.5, −0.5), is weak: its Kane energy 2|p|²/m is 0.02 eV, as a mean over polarisations. No transition at that point up to 3.0 eV higher has a mean Kane energy of 1 eV.", "Some polarisation reaches 1 per μm at 3.33 eV, and at 3.54 eV all of them do, a spread of 0.22 eV. The first polarisation lies at 4° from a and the last at 6° from c, 60° apart. In between, the strongest absorption falls back to 0.60 per μm, at 3.49 eV.", "Up to 10 eV, the mean ε₂, smoothed, has peaks of 1.1 at 4.2 eV and 6.0 at 7.8 eV."]}, "run_times": {"this_property": ["HSE06 single point with band energies (14 atoms, 18 k-points, bands at 7 k-points, spin-polarised): 2.6 min on 32 vCPUs (AMD EPYC).", "r²SCAN+U+rVV10 single point with independent-particle optics, 2 runs (14 atoms, 72 k-points, spin-polarised): 4.3 min (1 k-point for the optics, 48 empty bands) and 60 min (109 empty bands) on 16 vCPUs (AMD EPYC).", "Together these used 19 vCPU-hours."]}}